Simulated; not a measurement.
{"formula": "Rb2KPuO5", "space_group": "Immm", "property": "relaxed structure and formation energy", "method": {"name": "r²SCAN", "program": "dft", "known_error": "On compounds of Pa to Cm in our tests, with or without rVV10, it missed over 50 measured formation enthalpies by 0.07 to 0.08 eV per atom and 147 volumes by 2.2% on average."}, "notes": ["A learned potential took the relaxation's first steps, and DFT finished it. No distortion of lower symmetry was looked for, except any that an order of spins or orbitals brings, so the crystal may be unstable against one.", "The values with spin–orbit coupling rest on a further run, with no atom moved and the spins started along c. All the others leave it out. With Pa to Cm we haven't tested the coupling's effect on the formation energy against measurement, and it can differ much between functionals and between programs.", "The hull is built from a list of measured and predicted phases of these elements, in the same method. Most of those were relaxed by a learned potential and then loosely by DFT, which in a few left the potential's cell as it was.", "In our tests the cohesive energies of Th to Cm missed by up to 1 eV per atom.", "The density takes Pu's mass number as 244.", "A label such as O1 counts that element's sites, in the structure's order.", "The formation energy is relative to bcc Rb, bcc K, distorted δ-Pu (not its usual form, antiferromagnetic in r²SCAN, unlike the real metal) and O₂ molecules.", "Our list of phases has no other structure of this formula, so none was compared.", "A partly filled 5f shell has several states in r²SCAN, and a calculation can end in one that is up to 0.1 eV per atom above the lowest, with another gap and another ranking of the magnetic orders.", "The moments on plutonium are the spins alone, without the orbital moment, which opposes the spin and is usually as large or larger. The real moments on plutonium, and their order, may be quite different, or they may vanish.", "Plutonium has no stable isotope, so this crystal is radioactive.", "Its gap is called direct or indirect in the zone of the magnetic cell, which is twice as large as the crystal's primitive cell and folds its bands. r²SCAN puts the filled 5f levels of plutonium too high and the empty ones too low, so the real gap may be much wider than r²SCAN's, as it was by 1.5 to 2 eV in our tests of three dioxides.", "With spin–orbit coupling a gap in r²SCAN is usually too narrow, so it needn't be nearer the real one than the gap without.", "r²SCAN can choose the wrong magnetic order, or give one to a crystal that really has none."], "structure": {"cell": {"a": 4.304, "b": 6.187, "c": 12.968}, "sites": [["Rb", "4i", 0, 0, 0.2767], ["K", "2b", 0, 0.5, 0.5], ["Pu", "2d", 0.5, 0, 0.5], ["O", "2c", 0.5, 0.5, 0], ["O", "8l", 0, 0.2805, 0.1061]], "relaxed_in": "r²SCAN", "before_relaxation": {"source": "a calculated one from the Alexandria database", "space_group": "Immm", "cell": {"a": 4.328, "b": 6.343, "c": 13.11}, "sites": [["Rb", "4i", 0, 0, 0.276], ["K", "2b", 0, 0.5, 0.5], ["Pu", "2d", 0.5, 0, 0.5], ["O", "2c", 0.5, 0.5, 0], ["O", "8l", 0, 0.2829, 0.1063]]}}, "values": {"formation_energy_eV_per_atom": -2.243, "energy_above_hull_meV_per_atom": 0, "cohesive_energy_eV_per_atom": 4.44, "band_gap_eV": 1.9, "gap_is_direct": false, "least_direct_gap_eV": 1.92, "density_g_per_cm3": 5.14, "volume_Å3_per_atom": 19.18, "magnetic_order": "antiferromagnetic", "kind_of_order_is_decided_in_this_method": true, "net_moment_μB_per_formula_unit": 0.0, "formation_energy_with_spin_orbit_eV_per_atom": -2.309, "band_gap_with_spin_orbit_eV": 1.38, "dimensions_of_bonding": 3, "is_polar": false, "nearest_neighbours_Å": {"Pu–O": 1.93, "Rb–O": 2.81, "K–O": 3.09}, "neighbours": {"Rb": "7 O (2 at 2.81, 1 at 2.90 and 4 at 2.96 Å)", "K": "10 O at 3.09 Å", "Pu": "6 O (4 at 1.93 and 2 at 2.15 Å) [PuO₆ octahedron, uneven bonds]", "O1": "2 Pu at 2.15 Å (180° apart), 2 Rb at 2.90 Å and 2 K at 3.09 Å", "O2": "1 Pu at 1.93 Å, 3 Rb (1 at 2.81 and 2 at 2.96 Å) and 2 K at 3.09 Å"}, "shortest_distances_of_other_pairs_Å": {"Rb–Pu": 3.61, "K–Pu": 3.77, "Rb–Rb": 3.83}, "lowest_mixture_of_other_formulas": [{"formula": "RbK2PuO5", "space_group": "Immm", "share_of_atoms": 0.5, "formation_energy_eV_per_atom": -2.277, "structure_is_from": "Alexandria"}, {"formula": "Rb2PuO4", "space_group": "I4/mmm", "share_of_atoms": 0.292, "formation_energy_eV_per_atom": -2.46, "structure_is_from": "the Materials Project"}, {"formula": "Rb5PuO6", "space_group": "C2/m", "share_of_atoms": 0.167, "formation_energy_eV_per_atom": -2.052, "structure_is_from": "Alexandria"}, {"formula": "RbO2", "space_group": "Immm", "share_of_atoms": 0.042, "formation_energy_eV_per_atom": -0.936, "structure_is_by_analogy": true}], "energy_above_that_mixture_meV_per_atom": -6}, "notes_on_the_results": {"notes": ["Through its 6 O, Pu shares corners with 2 Pu (Pu–O–Pu 180°). That count leaves out Rb and K.", "The relaxed crystal is itself among the listed phases, one from Alexandria."]}, "run_times": {"relaxation_and_ground_state": ["The learned potential PET-OMat, first guess at the structure, which DFT may not use (9 atoms): 9 s on 4 vCPUs (AMD EPYC).", "r²SCAN single point, 12 runs: from 5 s (9 atoms, 48 k-points, light settings) to 37 s (9 atoms, 288 k-points, spin-polarised) on 4 vCPUs (AMD EPYC), summing to 4.1 min.", "r²SCAN single point, 6 runs (spin-polarised): from 15 s (18 atoms, 36 k-points, light settings) to 27 s (18 atoms, 24 k-points, light settings) on 16 vCPUs (AMD EPYC), summing to 1.9 min.", "r²SCAN relaxation (9 atoms, 48 k-points, spin-polarised, 5 steps): 46 s on 4 vCPUs (AMD EPYC).", "r²SCAN single point with band energies, 3 runs (18 atoms, spin-polarised): from 14 s (3×3×3 k-mesh, bands at 12 k-points) to 32 s (144 k-points, bands at 77 k-points) on 16 vCPUs (AMD EPYC), summing to 76 s.", "r²SCAN+SOC single point with band energies, 2 runs (18 atoms, 3×3×3 k-mesh): 87 s (bands at 12 k-points) and 6.7 min (with a search for the band edges over many further k-points) on 16 vCPUs (AMD EPYC).", "Together these used 3.4 vCPU-hours."]}}